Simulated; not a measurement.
{"formula": "HgSe", "space_group": "F-43m", "property": "sound speeds, the Debye temperature, and rough estimates of the thermal conductivity", "method": {"name": "Christoffel's equation for sound, starting from the crystal as relaxed in LAK", "program": "VASP 6.6.1", "run_in": "LAK", "by_quantity": ["Debye temperature, longitudinal speed of sound, transverse speed of sound: LAK, from the elastic constants"], "in_general": "The elastic constants, from strained cells in the ground state's own method, give the speeds and the Debye temperature. Cahill's model gives the conductivity of a glass, and Slack's formula a rough one for the crystal, with no scattering calculated and the anharmonicity guessed from Poisson's ratio. In our test on 51 measured crystals, with r²SCAN's elastic constants, Slack's was typically off by a factor of 2.6, either way. The ground state's own program gives the stresses. Our own scripts fit the elastic constants to them, and apply the published formulas."}, "values": {"longitudinal_sound_speed_of_a_polycrystal_in_km/s": 2.88, "shear_sound_speed_of_a_polycrystal_in_km/s": 1.35, "Debye_mean_of_the_sound_speeds_in_km/s": 1.5, "highest_sound_speed_in_any_direction_in_km/s": 3.09, "lowest_sound_speed_in_any_direction_in_km/s": 0.98, "acoustic_impedance_of_a_polycrystal_in_MRayl": 21.3, "Debye_temperature_from_the_elastic_constants_in_K": 141, "least_lattice_thermal_conductivity_at_300_K_by_Cahill's_model_in_W/(m_K)": 0.31, "lattice_thermal_conductivity_at_300_K_by_Slack's_formula_in_W/(m_K)": null}, "structure": {"cell": {"a": 6.307}, "sites": [["Hg", "4a", 0, 0, 0], ["Se", "4c", 0.25, 0.25, 0.25]], "relaxed_in": "LAK", "starting_structure": "a measured one from the Crystallography Open Database"}, "notes_on_the_results": {"notes": ["Sound, from the elastic constants by VASP's LAK: in a polycrystal 2.88 km/s lengthwise and 1.35 in shear, from a bulk modulus of 43.3 GPa, a shear modulus of 13.5 GPa and a density of 7.40 g/cm³. Its acoustic impedance is 21.3 MRayl.", "The three waves' speeds in km/s are 2.67, 1.67 and 1.67 along a. Over all directions they range from 0.98 to 3.09.", "Debye temperature: 141 K, from a mean speed of 1.50 km/s, which is over the single crystal's directions and weights the slowest waves most.", "Cahill's model gives 0.31 W/(m K) at 300 K for the conductivity that its lattice would have as a glass, which is roughly the least that it could have.", "In LAK it is a metal, whose electrons carry and scatter heat, so Slack's estimate is left out."]}, "run_times": {"this_calculation": ["The learned potential PET-OMat, finite-difference Hessian to precondition DFT's relaxation, 2 runs (2 atoms): 11 s each on 4 vCPUs (AMD EPYC).", "VASP, LAK relaxation in a fixed cell for the elastic constants, 2 runs (2 atoms, 18×18×18 k-mesh, 3 steps): 9.2 to 10 min each on 16 vCPUs.", "Together these used 5.2 vCPU-hours."]}}